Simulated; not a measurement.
{"formula": "ScP5", "space_group": "P2_1/m", "property": "elastic stiffness", "method": {"name": "r²SCAN, from the stresses under strains of about 1% with the atoms relaxed, at 0 K", "program": "dft", "known_error": "In our tests of r²SCAN on semiconductors and insulators without moments, the bulk modulus was typically 6% from the measured one (167 crystals), and the shear modulus 4%, mostly too high (57)."}, "notes": ["The constants are the independent ones, in Voigt's notation, with x along a and y in the plane of a and b.", "The first three moduli are a polycrystal's, as Hill's means of Reuss's and Voigt's bounds, and they give the sound speeds and the Debye temperature. The hydrostatic bulk modulus is a single crystal's, in the limit of zero pressure. The minimum conductivity is Cahill's estimate of what vibrations alone would carry in the same solid fully disordered, at high temperature, and isn't the crystal's.", "An elastically stable crystal can still have unstable vibrations."], "caution": "The crystal's structure or ground state is in some doubt; see the notes after the results.", "values": {"bulk_modulus_GPa": 72.6, "shear_modulus_GPa": 52.9, "young_modulus_GPa": 128, "poisson_ratio": 0.21, "elastically_stable": true, "elastic_constants_GPa": {"C11": 137, "C12": 32.0, "C13": 26.3, "C22": 187, "C23": 32.2, "C33": 159, "C44": 45.4, "C55": 50.3, "C66": 44.7, "C15": -8.3, "C25": 5.4, "C35": -12.9, "C46": -2.8}, "density_g_per_cm3": 2.95, "hydrostatic_bulk_modulus_GPa": 71.5, "bulk_modulus_bounds_GPa": [71.5, 73.7], "shear_modulus_bounds_GPa": [51.6, 54.2], "universal_anisotropy_index": 0.28, "bulk_over_shear_modulus": 1.37, "young_moduli_along_x_y_z_GPa": [127, 173, 147], "linear_compressibilities_along_x_y_z_per_TPa": [5.68, 3.51, 4.8], "longitudinal_sound_speed_km_per_s": 6.96, "transverse_sound_speed_km_per_s": 4.23, "mean_sound_speed_km_per_s": 4.67, "debye_temperature_K": 524, "minimum_lattice_thermal_conductivity_W_per_m_K": 1.2}, "structure": {"cell": {"a": 4.824, "b": 9.172, "c": 5.213, "beta": 103.18}, "sites": [["Sc", "2e", -0.0054, 0.25, 0.3465], ["P", "2e", 0.2624, 0.25, 0.8835], ["P", "4f", 0.2778, 0.5273, 0.4045], ["P", "4f", 0.3825, 0.5949, 0.04]], "relaxed_in": "r²SCAN", "starting_structure": "a calculated one, made by putting other elements into a structure from the Materials Project or the Crystallography Open Database and relaxing it with the learned potential PET-OMat"}, "ground_state": {"method": "r²SCAN", "program": "dft", "energy_above_hull_meV_per_atom": 44, "magnetic_order": "none"}, "notes_on_the_results": {"notes": ["The remaining notes are on the crystal's structure and ground state.", "In r²SCAN, a gap as narrow as this crystal's is often half the real one, or less."]}, "run_times": {"this_property": ["r²SCAN relaxation in a fixed cell for the elastic constants, 9 runs (12 atoms, 240 k-points): from 14 s (3 steps) to 27 s (6 steps) on 16 vCPUs (AMD EPYC), summing to 3.2 min."]}}